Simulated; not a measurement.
{"formula": "Sr2AgZrSe5", "space_group": "Cmc2_1", "property": "orbital make-up of the electronic states", "method": {"name": "r²SCAN+rVV10, with Löwdin's projections of the states", "program": "our DFT code", "known_error": "In our tests on 61 crystals, our DFT code and VASP agreed within 0.05 eV on a centre and 1 point on a share nine times in ten, but another choice of orbitals often changes a share by 10 to 60% of itself, and typically moves a centre by 0.1 eV, or by 0.3 for an early metal's d and 0.7 for a metal's p."}, "notes": ["Our DFT code projects the states on free atoms' orbitals, made orthogonal by Löwdin's method, and our own script averages over energy, so counts and shares are approximate.", "A shell's centre is the mean energy of the middle 80% of its filled states, over all its element's atoms, and its marks are the means around their 10% and 90% points. Its count includes its share of the bonds, so a formally empty shell has one too.", "Energies are from the Fermi level, and states are counted down to −12 eV, or −17 for Zr 4d and Se 4p. A shell may have gaps between its marks, so its centre is a mean and needn't be a level. Weight in a distant band can pull a mark far out, and the centre too.", "Densities of states are of both spins, and are converged to about 5%, except beside narrow peaks and in dips. Those at the Fermi level are averaged over about 0.1 eV, so beside a steep edge they take in its tail.", "The rest of the states lies in shells that aren't named, such as most elements' outer s, or in no orbital, as between the atoms. Most metals' empty p shells aren't projected on, so their neighbours' counts and shares take in part of that weight.", "The empty d shell of Sr is projected on for the shares, and not for the counts.", "The d shell of Sr is wide enough to take in part of the neighbours' states, so its weight at the Fermi level can be too high.", "These states are calculated without spin–orbit coupling, which would split Se 4p."], "values": {"filled_shells": {"Ag 4d": {"electrons_per_atom": 9.7, "centre_eV": -4.13, "lower_mark_eV": -5.0, "upper_mark_eV": -1.9}, "Zr 4d": {"electrons_per_atom": 2.6, "centre_eV": null, "lower_mark_eV": null, "upper_mark_eV": -1.3}, "Se 4p": {"electrons_per_atom": 4.9, "centre_eV": -2.26, "lower_mark_eV": -4.3, "upper_mark_eV": -0.7}}, "states_at_the_fermi_level_per_eV_per_atom": 0.39, "mean_states_per_eV_per_atom_in_ranges_from_the_fermi_level": {"−1.5 to 0 eV": 0.69, "−0.3 to 0 eV": 0.44, "0 to 0.3 eV": 0.28, "0 to 1.5 eV": 0.12}, "shares_at_the_fermi_level_percent": {"Se 4p": 76, "Ag 4d": 11, "Zr 4d": 5, "Sr 4d": 3, "the rest": 5}, "states_at_the_fermi_level_per_eV_per_atom_of_its_element": {"Ag 4d": 0.39, "Sr 4d": 0.053, "Zr 4d": 0.19, "Se 4p": 0.53}}, "structure": {"cell": {"a": 4.018, "b": 18.007, "c": 12.721}, "sites": [["Ag", "4a", 0, 0.0542, 0], ["Sr", "4a", 0, 0.3742, 0.1186], ["Sr", "4a", 0, 0.3851, 0.7531], ["Zr", "4a", 0, 0.2985, 0.4229], ["Se", "4a", 0, 0.0049, 0.6795], ["Se", "4a", 0, 0.1505, 0.4326], ["Se", "4a", 0, 0.1981, 0.0715], ["Se", "4a", 0, 0.2101, 0.7787], ["Se", "4a", 0, 0.4492, 0.3806]], "relaxed_in": "r²SCAN+rVV10", "starting_structure": "a calculated one from the Alexandria database"}, "ground_state": {"method": "r²SCAN+rVV10", "program": "our DFT code", "energy_above_hull_meV_per_atom": 83, "magnetic_order": "none"}, "notes_on_the_results": {"notes": ["Part of Zr 4d lies far down, among the s bands, which pull its lower mark down to −8.7 eV, and can pull its centre too, which comes out at −3.03 eV, so neither is given as a value.", "Within 1.5 eV of the Fermi level the density of states, per eV and atom and averaged over about 0.1 eV, is highest (1.01) at −1.25 eV. Within 1.5 eV of the Fermi level it is lowest (0.005) at +0.70 eV."]}, "run_times": {"this_property": ["Our DFT code, r²SCAN+rVV10 single point with density of states, 2 runs (18 atoms, 243 k-points, 1,734-point k-mesh for the density of states): 9.4 to 11 min each on 16 vCPUs (Intel Xeon).", "Of these, the runs added for the analysis of the shells (methods run: r²SCAN+rVV10) used 2.5 vCPU-hours.", "Of these, the runs added for the analysis of the Fermi level (methods run: r²SCAN+rVV10) used 2.8 vCPU-hours.", "A calculation may also rest on runs that weren't added for it."]}}